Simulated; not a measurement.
{"material": "amorphous SiO₂/largely crystalline HfO₂ with an oxide layer of 50% Ca and 50% La, at 3.6×10¹⁴ cations/cm²", "family": "thinner and thicker dipole layers between amorphous silica and largely crystalline hafnia", "design": {"dopant": "Ca", "codopant": "La", "share": 50, "cations": 4}, "added_cations_1e14_per_cm2": {"Ca": 1.81, "La": 1.81}, "method": "Learned potentials made this structure. NEP89 quenched the two films, and PET-MAD relaxed them, and then, with every mass set to 25 u, melted the middle of the stack at 5000 K, held it at 3200 K for 4.5 ps, cooled it to 1400 K in 9 ps and then to 100 K, and relaxed it. r²SCAN at 500 eV (PAW, Γ point, dipole correction) then relaxed it for up to 12 steps, towards 0.12 eV/Å. Atoms tagged 0 stayed where the potentials put them, and those tagged 2 moved as one body. The undoped stacks' and crystalline oxides' values were calculated beforehand in the DFT code, with the same PAW files. A threshold shift is the vacuum step of a blank, which is the same stack with a layer of HfO₂, less this stack's. The blank's layer has as many cations as this one. What HSE06 adds to the blank is taken from a blank with eight. No cell was tested for whether bonds still join the silica to the hafnia.", "check_against_measurements": "At this dose the method failed its check. With La, Al and Y, mean shifts from the blank were 0.165 V off, where predicting no shift gives 0.166, though the three came out in the measured order. From the stack with no layer, which wasn't the check's zero, they were 0.05 V off. The measured values were interpolated or scaled from other doses, and the other elements and quantities are unchecked at this one. No measured shift was compared for Ca. Measured with La alone, in other stacks: −55 mV for each 10¹⁴/cm² (Suarez-Segovia et al., IEEE Electron Device Letters), and −0.35 V from a cap of unknown dose (Sato et al., VLSI Symposium 2008).", "limits": "There is no silicon channel, gate metal or fixed charge, and the layer was put at the interface by hand. The potentials have no explicit long-range electrostatics. PET-MAD's energies favour large dipoles more than r²SCAN's do, so it probably exaggerates differences between layers. The slab's free faces can set its gap. The melt's height is fixed by an assumed volume for each oxide, which the added thickness mostly repeats.", "note": "This is one small glass. Its step scatters from glass to glass by 0.6 to 1.2 V, depending on the layer, so only the mean of many is a prediction. A state's shares are as the DFT code divides it among the atoms, and another division would give other shares.", "zero_of_the_shifts": "The blank only adds HfO₂ to HfO₂, which should shift nothing, yet its vacuum step lies 0.21 ± 0.05 V from that of the stack with no layer, for an unknown cause. So the zero of these shifts is unsure by about that much, and those from the blank were mostly more negative than the measured ones.", "threshold_shift_of_all_cells_V": {"mean": -0.35, "standard_error": 0.078, "cells": 127, "mean_from_the_stack_with_no_layer": -0.136}, "r2SCAN": {"vacuum_step_hafnia_less_silica_eV": -0.903, "slab_gap_eV": 4.357, "highest_filled_state_shares": {"Si": 0.0, "O": 0.96, "Hf": 0.04, "La": 0.0, "Ca": 0.0}, "lowest_empty_state_shares": {"Si": 0.03, "O": 0.52, "Hf": 0.35, "La": 0.09, "Ca": 0.01}, "threshold_shift_V": -0.917, "largest_force_left_eV_per_angstrom": 0.754, "dopants": {"Ca": {"effective_coordination_number": 6.02, "oxygen_bond_angstrom": 2.483, "share_of_its_oxygens_on_Si": 0.21, "share_of_its_oxygens_on_Hf": 0.93}, "La": {"effective_coordination_number": 4.87, "oxygen_bond_angstrom": 2.428, "share_of_its_oxygens_on_Si": 0.4, "share_of_its_oxygens_on_Hf": 0.7}}, "Si_O_Si_bridges": 43, "oxygens_on_one_Si": 11, "O_O_bonds": 0}, "structure_from_the_learned_potentials": {"cell_angstrom": [10.5, 10.5, 28.0], "elements": "Si Si Si O O O O O Si O O O O O O O O O Si O Si O O O Si O O O O O Si O Si O O Si Si O Si Si Si O O O Si O O O Si O O Si O Si Si O O O O O O O O Si O O O Si Si O Si Si Hf O O Hf Hf O Hf O O O O O O Hf O Hf O Hf Hf O O Hf Hf O O O O Hf O O Hf O O O O Hf Hf Hf O Hf O O O O O Hf O O O O O Hf O Hf Hf O Hf O O O Hf O Hf O O O O O Hf O O O O O La O O La Ca O Ca", "tags": "101000110010010110110100101010110101100011110110011011010001100101011000122122212221121222221212122211121121112211112121112121221111222221211121111111111", "positions_angstrom": [[4.836, 8.041, 11.592], [5.356, 6.507, 6.051], [5.418, 1.843, 9.391], [4.18, 5.397, 5.89], [1.628, 4.806, 5.818], [1.114, 8.47, 7.985], [4.775, 3.022, 10.266], [4.646, 4.146, 12.681], [8.049, 5.33, 6.263], [6.78, 2.412, 8.716], [9.586, 0.676, 13.262], [6.089, 2.103, 6.199], [2.906, 4.525, 8.114], [1.378, 9.821, 12.71], [0.042, 10.028, 6.186], [6.893, 4.438, 11.15], [5.767, 7.036, 12.427], [6.75, 5.894, 5.458], [3.015, 5.576, 9.377], [5.084, 9.483, 12.347], [1.043, 8.726, 6.393], [5.369, 8.077, 10.036], [2.514, 9.02, 5.834], [9.442, 9.755, 8.519], [0.152, 1.996, 9.655], [4.476, 9.098, 7.737], [3.171, 7.923, 11.667], [7.927, 3.803, 6.771], [3.133, 10.381, 10.855], [8.487, 1.21, 6.968], [0.972, 4.392, 11.203], [0.214, 0.884, 10.865], [0.017, 8.71, 9.143], [1.824, 4.472, 12.577], [3.513, 2.834, 6.177], [0.522, 0.711, 12.46], [8.227, 1.66, 13.246], [0.571, 7.324, 5.732], [4.574, 1.642, 6.55], [4.758, 7.742, 8.571], [4.502, 0.348, 11.662], [9.202, 2.698, 9.629], [5.599, 0.686, 10.502], [4.088, 1.429, 12.764], [0.358, 5.767, 6.171], [1.221, 3.092, 10.22], [0.931, 8.871, 10.44], [5.62, 6.753, 7.634], [9.351, 6.058, 8.697], [1.27, 2.424, 17.225], [8.682, 5.112, 9.796], [4.083, 9.208, 6.156], [4.32, 5.413, 10.376], [2.235, 3.655, 16.829], [9.804, 0.37, 7.39], [9.601, 7.421, 9.546], [4.896, 7.964, 5.432], [0.142, 5.61, 7.792], [4.504, 1.344, 8.155], [8.111, 2.414, 11.839], [1.326, 1.886, 13.22], [0.369, 1.413, 8.095], [4.37, 0.25, 5.732], [5.23, 4.29, 11.18], [9.456, 5.36, 5.436], [1.612, 5.571, 10.241], [3.315, 7.041, 8.737], [2.166, 9.193, 11.406], [8.494, 3.678, 10.773], [8.207, 6.273, 7.583], [3.06, 4.377, 6.491], [7.349, 2.369, 7.18], [3.067, 3.06, 13.365], [9.988, 5.113, 22.512], [6.492, 7.92, 22.567], [7.991, 5.02, 18.448], [1.242, 9.071, 22.136], [9.99, 10.362, 22.513], [8.239, 3.82, 22.141], [8.119, 0.601, 16.458], [1.24, 7.601, 20.746], [1.238, 5.076, 20.554], [2.989, 5.113, 22.508], [10.144, 6.978, 13.281], [10.47, 4.546, 14.956], [2.99, 1.237, 21.038], [5.289, 1.331, 16.414], [8.242, 9.07, 22.141], [6.487, 2.67, 22.568], [6.489, 1.234, 21.043], [1.24, 3.821, 22.136], [8.238, 2.349, 20.754], [3.128, 1.041, 18.775], [2.991, 6.487, 21.038], [8.348, 0.141, 18.39], [4.748, 10.326, 20.555], [6.41, 6.368, 18.977], [2.991, 7.923, 22.563], [4.745, 5.077, 20.556], [4.74, 3.82, 22.138], [1.519, 0.09, 16.087], [2.273, 8.658, 17.742], [1.182, 6.79, 18.062], [8.241, 7.6, 20.752], [6.534, 1.086, 18.936], [9.861, 4.352, 11.677], [8.239, 5.073, 20.558], [0.845, 6.311, 14.59], [8.592, 4.47, 15.378], [2.767, 9.04, 15.866], [4.743, 7.601, 20.75], [9.988, 1.234, 21.04], [9.917, 9.346, 17.822], [4.755, 9.237, 15.832], [7.517, 5.587, 14.082], [2.556, 7.429, 14.768], [8.239, 10.324, 20.558], [6.528, 0.006, 15.472], [6.489, 5.111, 22.515], [9.852, 6.352, 18.81], [1.637, 5.174, 16.987], [6.143, 3.833, 18.289], [1.238, 10.326, 20.554], [8.677, 8.056, 16.773], [9.993, 7.922, 22.564], [4.699, 5.323, 18.384], [4.744, 9.071, 22.138], [1.238, 2.35, 20.747], [1.276, 0.404, 18.117], [8.732, 3.707, 17.227], [7.48, 8.59, 15.24], [7.947, 6.144, 16.714], [6.491, 6.484, 21.042], [4.741, 2.351, 20.748], [9.989, 6.485, 21.04], [6.49, 10.361, 22.517], [2.991, 10.363, 22.506], [10.053, 1.163, 18.909], [2.988, 2.673, 22.562], [2.741, 3.466, 15.27], [4.952, 2.043, 18.147], [4.784, 6.545, 16.871], [9.99, 2.672, 22.565], [3.594, 3.651, 17.768], [7.276, 8.92, 17.968], [0.131, 7.267, 16.228], [5.693, 6.955, 14.863], [6.971, 0.755, 13.706], [3.023, 6.412, 18.964], [8.252, 6.503, 12.136], [5.096, 8.528, 18.47], [8.524, 2.7, 14.459], [0.118, 1.89, 15.294]]}, "structure_after_r2SCAN": {"cell_angstrom": [10.5, 10.5, 28.0], "elements": "Si Si Si O O O O O Si O O O O O O O O O Si O Si O O O Si O O O O O Si O Si O O Si Si O Si Si Si O O O Si O O O Si O O Si O Si Si O O O O O O O O Si O O O Si Si O Si Si Hf O O Hf Hf O Hf O O O O O O Hf O Hf O Hf Hf O O Hf Hf O O O O Hf O O Hf O O O O Hf Hf Hf O Hf O O O O O Hf O O O O O Hf O Hf Hf O Hf O O O Hf O Hf O O O O O Hf O O O O O La O O La Ca O Ca", "tags": "101000110010010110110100101010110101100011110110011011010001100101011000122122212221121222221212122211121121112211112121112121221111222221211121111111111", "positions_angstrom": [[4.929, 7.947, 11.499], [5.356, 6.507, 6.051], [5.442, 1.802, 9.383], [4.18, 5.397, 5.89], [1.628, 4.806, 5.818], [1.114, 8.47, 7.985], [4.766, 2.922, 10.325], [4.783, 4.206, 12.657], [8.049, 5.33, 6.263], [6.78, 2.412, 8.716], [9.791, 0.466, 13.122], [6.089, 2.103, 6.199], [2.906, 4.525, 8.114], [1.589, 9.73, 12.645], [0.042, 10.028, 6.186], [6.953, 4.299, 11.032], [5.885, 6.882, 12.197], [6.75, 5.894, 5.458], [3.047, 5.566, 9.363], [5.183, 9.353, 12.282], [1.043, 8.726, 6.393], [5.449, 8.088, 9.966], [2.514, 9.02, 5.834], [9.442, 9.755, 8.519], [0.204, 1.969, 9.644], [4.476, 9.098, 7.737], [3.268, 7.807, 11.574], [7.927, 3.803, 6.771], [3.276, 10.262, 10.746], [8.487, 1.21, 6.968], [1.028, 4.347, 11.161], [0.356, 0.796, 10.774], [0.017, 8.71, 9.143], [1.97, 4.457, 12.503], [3.513, 2.834, 6.177], [0.711, 0.611, 12.367], [8.36, 1.33, 13.123], [0.571, 7.324, 5.732], [4.574, 1.642, 6.55], [4.758, 7.742, 8.571], [4.654, 0.205, 11.558], [9.25, 2.662, 9.646], [5.729, 0.585, 10.402], [4.326, 1.321, 12.647], [0.358, 5.767, 6.171], [1.295, 3.059, 10.188], [0.984, 8.793, 10.419], [5.62, 6.753, 7.634], [9.351, 6.058, 8.697], [1.819, 1.869, 16.986], [8.793, 5.102, 9.834], [4.083, 9.208, 6.156], [4.395, 5.35, 10.29], [2.743, 3.135, 16.623], [9.804, 0.37, 7.39], [9.585, 7.436, 9.534], [4.896, 7.964, 5.432], [0.142, 5.61, 7.792], [4.504, 1.344, 8.155], [8.203, 2.316, 11.853], [1.526, 1.823, 13.01], [0.369, 1.413, 8.095], [4.37, 0.25, 5.732], [5.317, 4.248, 11.115], [9.456, 5.36, 5.436], [1.652, 5.554, 10.232], [3.315, 7.041, 8.737], [2.286, 9.095, 11.305], [8.554, 3.63, 10.805], [8.207, 6.273, 7.583], [3.06, 4.377, 6.491], [7.349, 2.369, 7.18], [3.237, 2.87, 13.17], [10.558, 4.402, 22.161], [7.062, 7.209, 22.217], [8.663, 4.46, 18.123], [1.812, 8.36, 21.786], [10.56, 9.652, 22.162], [8.809, 3.109, 21.79], [8.765, -0.186, 16.035], [1.81, 6.89, 20.395], [1.809, 4.365, 20.203], [3.559, 4.402, 22.157], [10.45, 6.819, 13.17], [10.759, 4.217, 14.616], [3.56, 0.526, 20.687], [5.831, 0.595, 16.169], [8.812, 8.359, 21.79], [7.057, 1.959, 22.218], [7.059, 0.523, 20.692], [1.81, 3.11, 21.785], [8.808, 1.638, 20.404], [3.747, 0.454, 18.472], [3.561, 5.776, 20.687], [8.805, -0.704, 18.037], [5.318, 9.615, 20.204], [7.029, 5.698, 18.637], [3.561, 7.212, 22.212], [5.316, 4.366, 20.205], [5.31, 3.11, 21.787], [1.841, -0.466, 15.842], [2.792, 8.171, 17.426], [1.666, 6.246, 17.754], [8.811, 6.889, 20.401], [7.103, 0.412, 18.61], [9.955, 4.27, 11.689], [8.809, 4.362, 20.207], [1.275, 5.824, 14.119], [8.909, 4.097, 15.021], [3.041, 8.466, 15.479], [5.313, 6.89, 20.399], [10.558, 0.524, 20.69], [10.023, 8.296, 17.614], [5.006, 8.602, 15.398], [7.716, 5.157, 13.785], [3.084, 6.768, 14.407], [8.809, 9.613, 20.207], [6.954, -0.806, 15.194], [7.06, 4.4, 22.164], [10.451, 5.55, 18.544], [2.059, 4.59, 16.792], [6.719, 3.199, 17.889], [1.808, 9.615, 20.203], [9.12, 7.502, 16.069], [10.563, 7.211, 22.213], [5.288, 4.684, 18.09], [5.314, 8.36, 21.788], [1.808, 1.639, 20.396], [1.952, -0.087, 17.814], [9.328, 3.164, 16.831], [7.859, 7.91, 14.484], [8.556, 5.641, 16.421], [7.062, 5.773, 20.691], [5.311, 1.64, 20.398], [10.559, 5.774, 20.689], [7.061, 9.65, 22.166], [3.562, 9.652, 22.156], [10.556, 0.356, 18.454], [3.558, 1.962, 22.211], [3.259, 3.136, 15.066], [5.577, 1.459, 17.838], [5.319, 5.942, 16.613], [10.56, 1.961, 22.214], [4.132, 3.056, 17.504], [7.432, 8.458, 17.076], [0.753, 6.832, 15.884], [5.54, 6.098, 14.404], [7.244, 0.218, 13.491], [3.58, 5.838, 18.609], [8.422, 6.62, 12.199], [5.361, 7.899, 17.981], [8.565, 2.252, 14.438], [-0.124, 1.353, 15.679]]}, "run_times": ["melt and quench of 2 cells with the learned potential PET-MAD, 64 runs (153 atoms): 2,078 to 5,791 s each on 4 vCPUs (AMD EPYC, Intel Xeon).", "r²SCAN relaxation, 127 runs (153 atoms): 92 to 796 s each on 16 vCPUs (AMD EPYC, Intel Xeon).", "HSE06 single point, 4 runs (153 atoms): 467 to 1,190 s each on 16 vCPUs (AMD EPYC, Intel Xeon)."]}